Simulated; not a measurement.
{"formula": "Cu2ZnSiTe3S", "space_group": "Cm", "property": "Seebeck coefficient against doping and temperature", "of": {"carriers": "electrons"}, "method": {"name": "Boltzmann equation at a constant relaxation time, on HSE06's bands with spin–orbit coupling, as our own script fitted them to its levels and r²SCAN's", "program": "The DFT code and BoltzTraP2 26.3.1", "known_error": "In our tests on 16 doped crystals with gaps under 1 eV in r²SCAN, it missed 66 measured coefficients by 20 μV/K in the median, and nine in ten by under 70."}, "notes": ["BoltzTraP2 interpolated the bands from 447 k-points that symmetry leaves distinct, and misses further points near the edges by about 1 meV.", "Each mass is that of one parabolic band with as many electrons and the same conductivity or Seebeck coefficient.", "The values without an axis are for grains of all orientations side by side. In so low a symmetry the axes are the conductivity's principal ones, which are found anew at each doping and temperature.", "While one sign of carrier conducts, the coefficient depends on how the relaxation time changes with energy, and not on its length. The second set of values has scattering in proportion to the density of states, which in doped crystals missed measurements by more, nearly always falling short, and sometimes had the wrong sign.", "Doping only moves the Fermi level in the static crystal's bands, which is crude at 10²¹ per cm³. Phonon drag and polarons are left out, and whether the crystal can be so doped or so heated isn't calculated.", "The remaining notes are on the crystal's structure and ground state.", "r²SCAN puts Cu's and Ag's filled d levels too high, so such a compound's gap is typically 0.6 to 1.1 eV too narrow, and can close."], "caution": "Some of these results are doubtful; see the notes after them.", "structure": {"cell": {"a": 8.15, "b": 8.236, "c": 7.008, "beta": 124.71}, "sites": [["Cu", "4b", 0, 0.2234, 0], ["Zn", "2a", 0.4683, 0, 0.4627], ["Si", "2a", 0.0046, 0, 0.4626], ["Te", "2a", 0.6222, 0, 0.2084], ["Te", "4b", 0.12, 0.2422, 0.7334], ["S", "2a", 0.1074, 0, 0.2331]], "relaxed_in": "r²SCAN", "starting_structure": "a calculated one from the Open Quantum Materials Database"}, "values": {"net_doping_per_cm3": [1e+18, 1e+19, 1e+20, 1e+21], "seebeck_coefficient_microvolt_per_K": {"300 K": [-324, -148, -55, null], "600 K": [-431, -243, -108, null], "900 K": [-504, -314, -158, null]}, "seebeck_coefficient_with_scattering_by_density_of_states_microvolt_per_K": {"300 K": [-269, -100, -18, null], "600 K": [-359, -172, -39, null], "900 K": [-416, -224, -66, null]}, "seebeck_coefficient_by_axis_microvolt_per_K": {"best conducting": {"300 K": [-327, -150, -57, null], "600 K": [-435, -246, -111, null], "900 K": [-509, -320, -164, null]}, "second": {"300 K": [-322, -146, -54, null], "600 K": [-428, -240, -104, null], "900 K": [-496, -307, -147, null]}, "third": {"300 K": [-323, -146, -53, null], "600 K": [-428, -240, -106, null], "900 K": [-502, -311, -156, null]}}, "conductivity_over_relaxation_time_1e18_per_ohm_m_s": {"300 K": [0.1, 1.0, 8.9, null], "600 K": [0.096, 0.95, 8.6, null], "900 K": [0.09, 0.88, 8.0, null]}, "conductivity_over_relaxation_time_by_axis_1e18_per_ohm_m_s": {"best conducting": {"300 K": [0.15, 1.4, 13, null], "600 K": [0.14, 1.4, 13, null], "900 K": [0.13, 1.3, 12, null]}, "second": {"300 K": [0.085, 0.81, 7.0, null], "600 K": [0.077, 0.76, 6.7, null], "900 K": [0.071, 0.69, 6.1, null]}, "third": {"300 K": [0.078, 0.75, 6.4, null], "600 K": [0.071, 0.7, 6.1, null], "900 K": [0.065, 0.64, 5.7, null]}}, "undoped_seebeck_coefficient_microvolt_per_K": {"600 K": -208, "900 K": -174}, "undoped_seebeck_coefficient_with_scattering_by_density_of_states_microvolt_per_K": {"600 K": -578, "900 K": -453}, "undoped_seebeck_coefficient_by_axis_microvolt_per_K": {"best conducting": {"600 K": -17, "900 K": -70}, "second": {"600 K": -324, "900 K": -222}, "third": {"600 K": -596, "900 K": -399}}, "undoped_conductivity_over_relaxation_time_1e18_per_ohm_m_s": {"600 K": 0.00014, "900 K": 0.0079}, "undoped_conductivity_over_relaxation_time_by_axis_1e18_per_ohm_m_s": {"best conducting": {"600 K": 0.00023, "900 K": 0.013}, "second": {"600 K": 0.00011, "900 K": 0.0062}, "third": {"600 K": 8e-05, "900 K": 0.0047}}, "undoped_carriers_of_each_sign_per_cm3": {"600 K": 900000000000000.0, "900 K": 5.7e+16}, "fermi_level_above_the_conduction_band_bottom_eV": {"300 K": [-0.03, 0.05, 0.24, null], "600 K": [-0.12, 0.01, 0.22, null], "900 K": [-0.24, -0.06, 0.19, null]}, "conductivity_mass_in_electron_masses": {"300 K": [0.27, 0.28, 0.32, null], "600 K": [0.29, 0.3, 0.33, null], "900 K": [0.32, 0.32, 0.35, null]}, "seebeck_mass_in_electron_masses": {"300 K": [0.27, 0.28, 0.4, null], "600 K": [0.31, 0.32, 0.42, null], "900 K": [0.37, 0.38, 0.47, null]}, "highest_power_factor_over_relaxation_time_1e10_W_per_m_K2_s": {"300 K": 3.7, "600 K": 15, "900 K": 29}, "doping_at_that_power_factor_per_cm3": {"300 K": 5e+20, "600 K": 6e+20, "900 K": 7e+20}, "seebeck_coefficient_at_that_power_factor_microvolt_per_K": {"300 K": -32, "600 K": -61, "900 K": -85}, "with_a_coefficient_of_at_least_100_microvolt_per_K": {"highest_power_factor_over_relaxation_time_1e10_W_per_m_K2_s": {"300 K": 2.3, "600 K": 10, "900 K": 27}, "doping_at_that_power_factor_per_cm3": {"300 K": 2e+19, "600 K": 1e+20, "900 K": 4e+20}, "seebeck_coefficient_at_that_power_factor_microvolt_per_K": {"300 K": -101, "600 K": -101, "900 K": -101}}, "gap_of_these_bands_eV": 1.02}, "ground_state": {"method": "r²SCAN", "program": "dft", "energy_above_hull_meV_per_atom": 48, "magnetic_order": "none"}, "notes_on_the_results": {"notes": ["The bands are r²SCAN's, corrected by a fit to HSE06's own levels at 49 k-points. Near the edges the fit misses a point that is left out of it by about 5 meV, on average.", "The bands have a gap of 1.02 eV, against a gap of 0.49 eV in r²SCAN with spin–orbit coupling.", "Within 0.3 eV of their bottom, the conduction bands have minima at the zone-boundary point k = (1, 0, −0.5) (one valley) and at Γ (one valley, 0.16 eV higher). Here k is in the reciprocal axes of the conventional cell. Valleys with a barrier of under 15 meV between them count as one.", "The undoped values hang on the gap, and the coefficient above all on the assumption that electrons and holes have the same relaxation time. At 600 and 900 K they hold only for a perfect crystal, since a real one's defects can outnumber so few carriers. At 300 K the gap is too wide for the sums to give them.", "A null Seebeck coefficient at one doping is where the Fermi level would lie over 0.5 eV beyond the gap, which wasn't calculated.", "The highest power factor is sought among the dopings of 10¹⁷ to 10²¹ per cm³ that give the coefficient the carriers' own sign, and leave the Fermi level within 0.5 eV of the gap. At 300, 600 and 900 K it is still rising at one of those limits. At 300, 600 and 900 K its coefficient is under 100 μV/K in size, so the carriers' own conduction of heat would leave a poor thermoelectric."]}, "run_times": {"this_property": ["r²SCAN+SOC single point with band energies, 9 runs (8 atoms, 100 k-points): from 13 s (bands at 8 k-points) to 38 s (bands at 96 k-points) on 16 vCPUs (AMD EPYC), summing to 3.6 min.", "Gaussian-process model of a hybrid's correction to the bands, 3 runs: 2 s each on 4 vCPUs (AMD EPYC), summing to 6 s.", "HSE06+SOC single point with band energies, 2 runs (8 atoms, 16 k-points, light settings): 1.8 min (bands at 18 k-points) and 2.0 min (bands at 23 k-points) on 16 vCPUs (AMD EPYC).", "BoltzTraP2, band interpolation and Boltzmann transport (8 atoms, 12 bands, 447 irreducible k-points): 26 s on 4 vCPUs (AMD EPYC).", "BoltzTraP2, band interpolation and search for valleys (8 atoms, 12 bands, 447 irreducible k-points): 18 s on 4 vCPUs (AMD EPYC).", "Together these used 2.0 vCPU-hours."]}}